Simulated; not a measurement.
{"formula": "CuNb3O8", "space_group": "P2_1/c", "property": "point defect", "of": {"defect": "Cu on Nb's site", "site": ["Nb", "4e", 0.2478, 0.7494, 0.4242]}, "method": {"name": "r²SCAN supercell at one k-point, searched from several starting structures in PBEsol, relaxed in VASP, given its energies by single points in our DFT code, corrected for its size, and set against HSE06's band edges", "program": "VASP 6.6.1 for the supercells' structures, with our DFT code for their energies, our DFT code for the band edges and the permittivity, and pydefect 0.10.1 for the correction", "known_error": "This sort of defect wasn't checked systematically, but donors' levels deeper than 0.1 eV were 0.4 eV from measured ones on average, and anion vacancies' 0.6 eV; formation energies were 0.5 eV off for Schottky and Frenkel pairs, nearly all in halides, and a like calculation of neutral oxygen vacancies was 0.8 eV off. All those tests but the oxygen vacancies' had VASP's energies for the supercells, and not our DFT code's. The cells weren't relaxed again in our DFT code, which would usually change the energies only slightly. A capture's relaxation and emission peak are more sensitive to that."}, "notes": ["Each charge's spin was chosen at a k-point that splits degenerate levels, and in PBEsol unless another came close there, so a higher one may be the true one. Only the nearest neighbours are listed, so longer bonds may be left out.", "The remaining notes are on the crystal's structure and ground state.", "r²SCAN binds monovalent Cu in oxides too weakly against divalent Cu and the metal, by about 0.1 eV for each Cu atom in our test against measurement. So it makes Cu₂O unstable against CuO and Cu, though the real one is stable.", "r²SCAN puts Cu's and Ag's filled d levels too high, so such a compound's gap is typically 0.8 to 1.5 eV too narrow, and can close."], "caution": "Some of these results are doubtful; see the notes after them.", "values": {"host_band_gap_eV": 1.77, "stable_charges": [-2, -3, -4], "further_charges_may_be_stable": true, "transition_levels": [{"charges": "-2/-3", "above_valence_band_eV": null, "below_conduction_band_eV": null}, {"charges": "-3/-4", "above_valence_band_eV": 1.0, "below_conduction_band_eV": 0.78}], "formation_energy_with_fermi_level_at_valence_band_top_eV": {"-2": null, "-3": 2.0, "-4": 3.0}, "formation_energy_with_fermi_level_in_mid_gap_eV": -0.66, "growth_for_these_energies": {"favours_the_defect": "most", "chemical_potentials_from_elements_at_0_K_eV": {"Cu": 0.0, "Nb": -6.26}, "in_equilibrium_with": ["the phases into which the crystal would decompose, in its place", "elemental Cu", "solid CuO from the Materials Project", "solid Nb₂O₅ from the Materials Project"]}, "unpaired_electrons": {"-3": 1, "-4": 0}, "capture_of_a_carrier": {"charge_before": -4, "captures": "hole", "zero_phonon_line_eV": 1.0, "relaxation_energy_eV": null, "mean_phonon_energy_meV": null, "huang_rhys_factor": null, "classical_barrier_to_nonradiative_capture_eV": null, "emission_peak_if_radiative_eV": null, "emission_width_at_300_K_eV": null}}, "structure": {"cell": {"a": 7.523, "b": 5.047, "c": 15.314, "beta": 107.35}, "sites": [["Cu", "4e", 0.2409, 0.244, 0.0801], ["Nb", "4e", 0.0164, 0.7448, 0.1645], ["Nb", "4e", 0.2478, 0.7494, 0.4242], ["Nb", "4e", 0.4911, 0.2378, 0.3324], ["O", "4e", 0.0032, 0.0692, 0.0987], ["O", "4e", 0.0849, 0.581, 0.7844], ["O", "4e", 0.1475, 0.0734, 0.4527], ["O", "4e", 0.2349, 0.6025, 0.1549], ["O", "4e", 0.2782, 0.0781, 0.8452], ["O", "4e", 0.3507, 0.6028, 0.5387], ["O", "4e", 0.416, 0.0724, 0.2182], ["O", "4e", 0.4585, 0.5737, 0.8995]], "relaxed_in": "r²SCAN", "starting_structure": "a calculated one from the Materials Project"}, "ground_state": {"method": "r²SCAN", "program": "our DFT code", "energy_above_hull_meV_per_atom": 18, "magnetic_order": "none"}, "notes_on_the_results": {"notes": ["Charges from −2 to −4 were calculated, in a supercell of 96 atoms whose images lie 9.1 Å apart. There, at one mean-value k-point, away from Γ, VASP relaxed eleven defect structures with PBEsol, and then, with r²SCAN, the best at each charge that the defect held. A relaxation stops, often at its first step in the second functional, once it is predicted to gain under 4 meV more in the first or 8 meV in the second, and that gain is counted. One that runs out of steps may have up to 50 meV left. The size correction (after Kumagai and Oba) uses a static permittivity of 28 to 54 by axis. Of three sites it is on the one that is lowest at a charge of −4, by 0.11 and 0.52 eV in PBEsol. Its other charges were started only there, and on another site its levels may differ.", "Aligned by the mean electrostatic potential, HSE06's valence-band top lies 0.70 eV below r²SCAN's, and its conduction-band bottom 0.24 eV above r²SCAN's, whose gap is 0.84 eV with the supercell's settings. Unless it is said below, a deep level stays put while those edges move, so its depth changes by that edge's shift.", "The formation energies and levels are from single points in our DFT code with r²SCAN, at the same k-point, on the structures that VASP relaxed: the perfect cell's and the defect's at charges of −2, −3 and −4, and also as the trapped hole distorts it. The elements' energies are our DFT code's too, as the chemical potentials are. The structures, the spins, the orbitals that decide which states count, the band masses and the relaxation that follows a capture are VASP's. So are r²SCAN's own gap and band edges above, and the energy by which the perfect crystal traps a carrier, which therefore compares only roughly with the energies here.", "The level (−2/−3) isn't given: a further hole may well be held like the one before it, but this method can't show how deeply. It isn't known whether the defect can turn positive.", "At a charge of −4, it has 5 O at 1.97 to 2.22 Å, where Nb had 5 O at 1.85 to 2.10 Å. At a charge of −3, with one unpaired electron and 56% of the atoms' spin on two Cu, it has 6 O at 2.01 to 2.41 Å, where Nb had 6 O at 1.85 to 2.29 Å.", "These energies put the crystal 18 meV per atom above its competing phases of other formulas, which is within the functional's error, so it is taken as level with them, which narrows the chemical potentials' range or fixes them.", "At a charge of −4 the defect can capture a hole from the valence-band top, which frees 1.00 eV. The energy that the atoms then give to phonons is uncertain, since before they move the captured carrier may lie partly in a band, so it isn't given, and nor is what follows from it. Any error in HSE06's gap passes into these energies. Transitions within Cu's own d or f shells weren't calculated. The hole is taken from its band's edge, though by this method it first traps itself in this crystal, by perhaps 0.16 eV, which would lower the zero-phonon line by as much.", "Where Cu has a partly filled d or f shell, its levels are less sure, since r²SCAN misplaces such a shell. At a charge of −2 a state with two unpaired electrons lay lowest in PBEsol, but had some of its charge in a band. So the one that was kept, with no unpaired electrons, may be an excited state, and that charge more stable than it seems.", "These further numbers aren't settled. By r²SCAN's own states, at −2, −3 and −4, (−2/−3) lies 1.06 eV inside the valence band. A carrier in a wide orbital is counted from its band edge there, and moves with it from r²SCAN to HSE06. The energy of so spread a hole depends on the cell. At its one k-point, the perfect crystal's highest filled level lies 0.02 eV below the valence-band top.", "Whether a charge more positive than −2 is stable isn't known, since that turns on an energy that this method can't give.", "These numbers aren't settled, and are only for information. With the Fermi level at the valence-band top, the formation energy came out at 1.65 eV or less at a charge of 0, 1.70 eV or less at −1 and 1.82 eV or less at −2. A bound isn't a run's energy, but that of the next charge with a weakly bound carrier added.", "O₂ is taken as no richer than at 1000 K and 1 bar, and all else is at 0 K. With the Fermi level less than 1.11 eV below the conduction-band bottom its energy is below zero, so it would form until it had pushed the Fermi level back."]}, "run_times": {"this_property": ["Our DFT code, r²SCAN single point (48 atoms, 18 k-points): 26 s on 4 vCPUs (AMD EPYC).", "Our DFT code, HSE06 single point with band energies (48 atoms, 32 k-points, bands at 2 k-points): 9.2 min on 32 vCPUs (AMD EPYC).", "Our DFT code, r²SCAN single point with band energies (48 atoms, 36 k-points, bands at 4 k-points): 18 s on 16 vCPUs (AMD EPYC).", "Our DFT code, r²SCAN DFPT Γ-point phonons, permittivity and Born charges with their ground state (48 atoms, 48 k-points, further k-points of its own for the field's response): 11 min on 16 vCPUs (AMD EPYC).", "pydefect, finite-size charge corrections, 28 runs: 2 to 10 s each on 4 vCPUs, summing to 95 s.", "Our DFT code, r²SCAN single point, 5 runs (96 atoms, 1 k-point): from 34 s to 1.9 min (charged cell) on 4 vCPUs (Intel Xeon), summing to 6.1 min.", "Our DFT code, r²SCAN single point with band energies (48 atoms, 36 k-points, bands at 12 k-points): 57 s on 4 vCPUs (Intel Xeon).", "Its runs, timed or not, include those on the perfect crystal, and any on an element, but not those behind its hull of competing phases."]}}